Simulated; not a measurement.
{"formula": "TlCdBr2F", "space_group": "P2_1/m", "property": "Bader charges", "method": {"name": "r²SCAN+rVV10, with Bader's analysis of the density", "program": "our DFT code", "known_error": "In our tests on over 100 crystals, our DFT code's and VASP's mean charges of an element differed by 0.01 e in the median, and by about 0.3 e at most, in perchlorates, where our DFT code's match a calculation with all the electrons."}, "notes": ["A Bader charge is not an oxidation state: in a salt it's usually smaller, and in an alloy it also counts how the atoms share the space.", "Our own script averages the atoms' charges, and gives any maximum of the density on a bond between two like atoms of a non-metal or metalloid to those atoms.", "The values leave out spin–orbit coupling.", "The remaining notes are on the crystal's structure and ground state.", "Without spin–orbit coupling, the gap in r²SCAN+rVV10 of a halide of Tl or Pb is typically about 10% too narrow.", "With spin–orbit coupling a gap in r²SCAN+rVV10 is usually too narrow, so it needn't be nearer the real one than the gap without."], "structure": {"cell": {"a": 7.942, "b": 4.042, "c": 9.785, "beta": 121.53}, "sites": [["Tl", "2e", 0.2697, 0.25, 0.1497], ["Cd", "2e", 0.0429, 0.25, 0.6903], ["Br", "2e", 0.2231, 0.25, 0.5034], ["Br", "2e", 0.712, 0.25, 0.1298], ["F", "2e", 0.9395, 0.25, 0.8597]], "relaxed_in": "r²SCAN+rVV10", "starting_structure": "a calculated one from the Alexandria database"}, "values": {"mean_charges_e": {"Tl": 0.8, "Cd": 1.15, "Br": -0.58, "F": -0.79}, "mean_basin_volumes_Å3": {"Tl": 32.0, "Cd": 16.4, "Br": 35.0, "F": 14.5}}, "ground_state": {"method": "r²SCAN+rVV10", "program": "our DFT code", "energy_above_hull_meV_per_atom": 50, "magnetic_order": "none"}, "run_times": {"this_property": ["Our DFT code, r²SCAN+rVV10 single point with Bader charges (10 atoms, 144 k-points): 10 s on 16 vCPUs (Intel Xeon)."]}}